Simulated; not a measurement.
{"formula": "V4Ru3Pt2", "space_group": "C2/m", "property": "electric field gradients and quadrupole couplings", "method": {"name": "r²SCAN", "program": "dft", "known_error": "These runs use the DFT code's usual PAW data, as the ground state did."}, "notes": ["The gradients are for atoms at rest. Vzz is the tensor's principal value of largest size. A coupling is the size of eQVzz/h, for the isotope's tabulated quadrupole moment Q (Stone, IAEA, INDC(NDS)-0833, 2021). A site's number counts its element's sites in the structure's order.", "Spin–orbit coupling is left out, which can move the gradients at and beside Pt. In our tests it moved some heavy elements' by next to nothing, and Bi's in Bi₂Se₃ by over half.", "We haven't compared a gradient at Pt with measurement, so the known error doesn't cover it.", "The gradients are those of the magnetic state, whose order, uneven filling of the orbitals or slight distortion can give a site a gradient or an asymmetry that the structure's symmetry forbids. Where it makes a site's atoms differ, the largest is given. An NQR line leaves out the hyperfine field of that order, which would split it.", "The remaining notes are on the crystal's structure and ground state.", "r²SCAN can give a metal moments that are too large, or that the real one lacks, and can choose the wrong order."], "caution": "Some of these results are doubtful; see the notes after them.", "structure": {"cell": {"a": 8.358, "b": 3.876, "c": 7.946, "beta": 104.4}, "sites": [["V", "4i", 0.0105, 0, 0.3443], ["V", "4i", 0.3385, 0, 0.1127], ["Ru", "2a", 0, 0, 0], ["Ru", "4i", 0.3367, 0, 0.4348], ["Pt", "4i", 0.3326, 0, 0.7794]], "relaxed_in": "r²SCAN", "starting_structure": "a calculated one from the Alexandria database"}, "values": {"sites": {"V1": {"Vzz_1e21_V_per_m2": 0.93, "asymmetry": 0.63, "isotope": "51V", "quadrupole_coupling_size_MHz": 1.17, "highest_NQR_line_MHz": 0.24}, "V2": {"Vzz_1e21_V_per_m2": -1.88, "asymmetry": 0.04, "isotope": "51V", "quadrupole_coupling_size_MHz": 2.36, "highest_NQR_line_MHz": 0.505}, "Ru1": {"Vzz_1e21_V_per_m2": 4.27, "asymmetry": 0.23, "isotope": "101Ru", "quadrupole_coupling_size_MHz": 47.4, "highest_NQR_line_MHz": 14.1}, "Ru2": {"Vzz_1e21_V_per_m2": 3.14, "asymmetry": 0.96, "isotope": "101Ru", "quadrupole_coupling_size_MHz": 34.9, "highest_NQR_line_MHz": 9.3}, "Pt": {"Vzz_1e21_V_per_m2": 12.1, "asymmetry": 0.39, "Vzz_axis": "at 48° to its shortest bond (to V)"}}}, "ground_state": {"method": "r²SCAN", "program": "dft", "energy_above_hull_meV_per_atom": 137, "magnetic_order": "ferromagnetic"}, "notes_on_the_results": {"notes": ["By Löwdin's projections in the DFT code, Pt's d orbitals hold 8.85 electrons, and dxy + dx²−y² − (dxz + dyz)/2 − dz² is −0.04, with z along the axis of Vzz. These counts move charge from anions to cations, so they compare only between sites with like neighbours, and to about 0.03 electron. A positive imbalance makes Vzz more positive, but uneven p orbitals, which aren't counted, often outweigh it.", "The gradient at Pt is what is left of large parts that cancel.", "At V1, V2, Ru1 and Ru2, a coarser mesh of k-points may change the gradient by up to a quarter, or by 0.04 × 10²¹ V/m² where it is small.", "Where the asymmetry is near 1, Vzz's sign and axis say little."]}, "run_times": {"this_property": ["r²SCAN single point with electric field gradients (9 atoms, 3,456 k-points, spin-polarised): 2.4 min on 16 vCPUs (Intel Xeon).", "r²SCAN single point with electric field gradients on a coarser k-mesh as a check (9 atoms, 1,536 k-points, spin-polarised): 2.0 min on 16 vCPUs (Intel Xeon).", "r²SCAN single point (9 atoms, 960 k-points, spin-polarised): 53 s on 16 vCPUs (AMD EPYC).", "Together these used 85 vCPU-minutes."]}}